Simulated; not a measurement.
{"formula": "RbCu2PuBr6", "space_group": "R-3", "property": "effective masses", "method": {"name": "r²SCAN+rVV10 without spin–orbit coupling or phonons, as the bare bands' conductivity masses, averaged over each edge's carriers at 300 K", "program": "The DFT code and BoltzTraP2 26.3.1"}, "notes": ["A carrier's mass is the harmonic mean over directions.", "The distance to the next band is the least at one k-point, among the states within 0.1 eV of the edge.", "The masses are averaged over magnetic domains.", "The moments are held in their order, which a real crystal may have lost at 300 K. Another order, even of nearly the same energy, can halve or double a heavy mass.", "Values are capped at 50 mₑ. A heavier mass is only rough, and the interpolation's noise can make it far too light.", "In reality an actinide's 5f bands are much changed by spin–orbit coupling and by correlation, which are left out, so the figures for any edge that is made of them are only a rough guide.", "The remaining notes are on the crystal's structure and ground state.", "r²SCAN binds monovalent Cu in halides too weakly against divalent Cu and the metal, by 0.3 to 0.5 eV for each Cu atom in our tests against measurement. So it makes the real CuCl, CuBr and CuI unstable, and halides with less Cu too stable.", "A partly filled 5f shell has several states in r²SCAN, and a calculation can end in one that is up to 0.1 eV per atom above the lowest, with another gap and another ranking of the magnetic orders.", "r²SCAN puts the filled 5f levels of plutonium too high and the empty ones too low, so the real gap may be much wider than r²SCAN's, as it was by 1.5 to 2 eV in our tests of three dioxides.", "r²SCAN+rVV10 can choose the wrong magnetic order, or give one to a crystal that really has none."], "caution": "Some of these results are doubtful; see the notes after them.", "structure": {"cell": {"a": 7.035, "c": 24.559}, "sites": [["Rb", "3a", 0, 0, 0], ["Cu", "6c", 0, 0, 0.2262], ["Pu", "3b", 0, 0, 0.5], ["Br", "18f", 0.0013, 0.3378, 0.0974]], "relaxed_in": "r²SCAN+rVV10", "starting_structure": "a calculated one from the Alexandria database"}, "values": {"electron_mass_mₑ": 32, "electron_masses_by_direction_mₑ": {"in the ab plane": 21, "along c": "over 50"}, "electron_density_of_states_mass_mₑ": 15, "effective_density_of_conduction_states_at_300_K_per_cm3": 1.4e+21, "distance_to_the_next_conduction_band_of_its_spin_eV": 0.02, "hole_mass_mₑ": "over 50", "hole_masses_by_direction_mₑ": {"in the ab plane": "over 50", "along c": "over 50"}, "hole_density_of_states_mass_mₑ": 16, "effective_density_of_valence_states_at_300_K_per_cm3": 1.6e+21, "distance_to_the_next_valence_band_of_its_spin_eV": 0.06}, "ground_state": {"method": "r²SCAN+rVV10", "program": "dft", "energy_above_hull_meV_per_atom": 101, "magnetic_order": "antiferromagnetic", "kind_of_order_is_decided_in_this_method": false}, "notes_on_the_results": {"notes": ["Electrons: 21.2 mₑ in the ab plane and 1200 along c, with a harmonic mean of 31.6. Their density-of-states mass, with all bands and valleys, is 14.9 mₑ. At the edge's own wavevector, the next band of its spin lies 0.05 eV higher. Among the states within 0.1 eV of the edge, that vertical distance falls to about 0.02 eV.", "Holes: 53 mₑ in the ab plane and 3000 along c, with a harmonic mean of 79. Their density-of-states mass, with all bands and valleys, is 16.2 mₑ. At the edge's own wavevector, the next band of its spin lies 0.08 eV lower. Among the states within 0.1 eV of the edge, that vertical distance falls to about 0.06 eV.", "The gap of these bands, 0.98 eV, is well under HSE06's, 2.89, so their edges may be other states than the real ones, or have other shapes.", "The magnetic cell is twice as large as the crystal's primitive cell. That folds the bands, so the next band can be the same one, brought from another wavevector.", "The remaining notes are on the crystal's structure and ground state.", "The ground state's moments on plutonium are the spins alone, without the orbital moments that spin–orbit coupling brings. The real moments on plutonium, and their order, may be quite different, or they may vanish.", "The magnetic order is undecided, since the states that were compared may fill their orbitals differently.", "An earlier run with moments ended about 32 meV per atom below the ground state that is given, in a state of the electrons that the final runs didn't find again. So the crystal's energy is probably too high by about that, and the differences between its magnetic orders are in doubt.", "In its magnetic order, a distortion strains the crystal by up to 0.4% and shifts atoms by up to 0.02 Å, which is averaged out in the structure that is given."], "on_the_method": {"known_error": "We have no test on magnets or on bands as narrow as its electrons' and holes', whose masses depend strongly on the functional, and whose real carriers often hop as small polarons."}}, "run_times": {"this_property": ["r²SCAN+rVV10 single point with band energies, 4 runs (20 atoms, 64 k-points, spin-polarised): from 12 min (bands at 52 k-points) to 18 min (bands at 320 k-points) on 16 vCPUs (Intel Xeon), summing to 56 min.", "BoltzTraP2, band interpolation and Boltzmann transport (20 atoms, 26 bands, 66 irreducible k-points): 4 s on 4 vCPUs (AMD EPYC).", "Together these used 15 vCPU-hours."]}}